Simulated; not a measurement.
{"material": "amorphous Zr₆₅Co₃₅", "nominal_atomic_percent": {"Co": 35.0, "Zr": 65.0}, "how_its_cells_were_made": "The learned potential PET-OMat-S 1.0 cooled 6 melts of about 99 atoms (starting temperature 1800 to 2100 K) at 14 to 16 K/ps, with its pressure corrected to DFT's, to 45% of their starting temperature, and then to 300 K in a few ps. VASP, in r²SCAN at one k-point, with collinear spin from a ferromagnetic start, then relaxed each glass's atoms and volume at 0 K. So fast a quench leaves more disorder than a real glass has, and the composition may really crystallise or unmix.", "cell": "Number 6 of 6. One cell's values scatter about the glass's.", "atoms_in_the_cell": {"Co": 34, "Zr": 64}, "structure": {"method": "A learned potential's quench, relaxed in r²SCAN by VASP.", "cubic_cell_side_angstrom": 12.18, "positions_angstrom": {"Co": [[4.17, 2.52, 7.96], [6.37, 4.65, 0.77], [3.81, 1.44, 0.1], [4.03, 4.09, 4.02], [12.11, 1.22, 0.99], [11.71, 1.87, 9.33], [8.25, 11.9, 7.53], [5.89, 7.3, 6.43], [4.0, 10.06, 8.64], [7.3, 8.73, 2.59], [7.4, 1.51, 10.49], [11.69, 6.95, 10.09], [10.94, 4.36, 10.96], [6.44, 11.95, 5.48], [6.19, 9.53, 10.59], [1.72, 6.19, 7.36], [0.18, 6.87, 1.91], [6.86, 1.57, 3.47], [1.59, 11.89, 6.04], [3.39, 7.05, 11.13], [3.46, 7.86, 4.09], [10.95, 3.13, 7.05], [9.2, 4.1, 0.98], [0.27, 2.69, 3.4], [10.53, 3.46, 4.56], [5.79, 11.61, 9.54], [8.44, 12.09, 0.33], [5.47, 5.47, 10.46], [10.8, 5.68, 6.31], [10.29, 7.99, 5.32], [9.67, 9.57, 7.79], [0.8, 9.32, 2.63], [10.25, 11.66, 4.09], [6.29, 5.29, 5.29]], "Zr": [[3.62, 9.77, 11.02], [5.33, 2.88, 10.76], [5.03, 2.93, 2.09], [2.6, 1.93, 4.73], [0.42, 11.92, 3.01], [10.37, 6.79, 12.14], [10.64, 11.2, 0.79], [10.42, 8.89, 2.93], [9.18, 2.44, 8.68], [10.25, 1.87, 11.49], [8.43, 11.43, 10.02], [2.93, 8.74, 6.68], [5.55, 2.73, 5.51], [9.75, 5.59, 8.86], [0.94, 7.45, 4.56], [1.67, 1.91, 7.74], [7.75, 11.41, 2.78], [7.96, 7.77, 10.01], [8.15, 9.45, 0.32], [8.12, 6.4, 1.59], [7.9, 7.25, 4.38], [10.64, 5.78, 3.55], [2.62, 11.4, 1.01], [0.52, 12.02, 10.87], [3.73, 4.86, 0.32], [5.72, 7.36, 12.1], [3.26, 4.75, 9.15], [8.01, 4.56, 10.98], [7.54, 2.17, 0.83], [5.06, 9.57, 1.87], [1.93, 5.1, 2.91], [1.8, 7.8, 9.43], [2.68, 10.32, 4.08], [10.82, 9.36, 10.04], [11.95, 10.16, 5.52], [6.35, 1.38, 8.05], [11.71, 7.75, 7.47], [11.6, 3.93, 1.26], [4.75, 0.17, 3.18], [8.66, 4.3, 6.15], [10.01, 1.59, 2.64], [8.39, 7.37, 7.11], [8.73, 10.2, 5.47], [1.08, 5.8, 11.72], [5.85, 11.95, 12.13], [0.71, 4.33, 5.67], [5.52, 9.41, 4.82], [5.19, 6.27, 2.99], [6.42, 4.82, 8.16], [3.63, 0.54, 9.76], [6.54, 9.91, 7.73], [0.17, 4.51, 8.79], [1.51, 2.7, 10.95], [7.76, 3.97, 3.34], [3.72, 5.66, 5.92], [2.09, 2.2, 1.73], [11.76, 1.33, 5.5], [0.57, 9.05, 0.08], [10.75, 11.97, 7.94], [1.43, 10.8, 8.33], [8.57, 1.23, 5.5], [4.1, 11.89, 6.65], [4.93, 7.53, 8.96], [2.73, 7.76, 1.59]]}}, "density": {"method": "The volume that VASP's r²SCAN gave after the learned potential's quench.", "known_error": "Against 31 measured amorphous metals it was 3% high on average, and its root-mean-square error in a change was 9%.", "g_per_cm3": 7.21}}